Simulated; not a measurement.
{"formula": "K2MnP2S6", "space_group": "P2_1/c", "property": "band gap", "method": {"name": "HSE06, without phonons or spin–orbit coupling", "program": "dft", "known_error": "In our tests on eight chalcogenides of divalent manganese, HSE06 missed the measured gap by 0.3 eV on average, and was about 1 eV too narrow in the one oxide."}, "notes": ["Whether the gap is direct is judged in the zone of the magnetic cell, which is twice as large as the crystal's primitive cell and folds its bands.", "Excitations within a partly filled d shell can absorb light far below this gap.", "The remaining notes are on the crystal's structure and ground state.", "r²SCAN+rVV10 can choose the wrong magnetic order, or give one to a crystal that really has none."], "structure": {"cell": {"a": 6.158, "b": 12.076, "c": 8.488, "beta": 122.85}, "sites": [["K", "4e", 0.309, 0.1869, 0.5302], ["Mn", "2a", 0, 0, 0], ["P", "4e", 0.3476, 0.5364, 0.3634], ["S", "4e", 0.0645, 0.0791, 0.7427], ["S", "4e", 0.2145, 0.6701, 0.4305], ["S", "4e", 0.459, 0.0656, 0.263]], "relaxed_in": "r²SCAN+rVV10", "starting_structure": "a calculated one from the Materials Project"}, "values": {"band_gap_eV": 3.43, "gap_type": "indirect", "least_direct_gap_eV": 3.52}, "ground_state": {"method": "r²SCAN+rVV10", "program": "dft", "energy_above_hull_meV_per_atom": 0, "band_gap_eV": 2.23, "magnetic_order": "antiferromagnetic"}, "run_times": {"this_property": ["HSE06 single point with band energies (44 atoms, 6 k-points, bands at 7 k-points, spin-polarised): 2.3 min on 32 vCPUs (AMD EPYC)."]}}